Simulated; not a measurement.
{"formula": "TiPN3", "space_group": "P-1", "property": "elastic stiffness", "method": {"name": "r²SCAN, from the stresses under strains of about 1% with the atoms relaxed, at 0 K", "program": "dft", "known_error": "In our tests of r²SCAN on semiconductors and insulators without moments, the bulk modulus was typically 6% from the measured one (167 crystals), and the shear modulus 4%, mostly too high (57)."}, "notes": ["The constants are the independent ones, in Voigt's notation, with x along a and y in the plane of a and b.", "The first three moduli are a polycrystal's, as Hill's means of Reuss's and Voigt's bounds, and they give the sound speeds and the Debye temperature. The hydrostatic bulk modulus is a single crystal's, in the limit of zero pressure. The minimum conductivity is Cahill's estimate of what vibrations alone would carry in the same solid fully disordered, at high temperature, and isn't the crystal's.", "An elastically stable crystal can still have unstable vibrations."], "caution": "The crystal's structure or ground state is in some doubt; see the notes after the results.", "structure": {"cell": {"a": 2.851, "b": 5.626, "c": 6.397, "alpha": 100.5, "beta": 102.76, "gamma": 90.84}, "sites": [["Ti", "2i", 0.187, 0.3067, 0.3182], ["P", "2i", 0.4204, 0.2132, 0.8234], ["N", "2i", 0.0048, 0.7469, 0.0305], ["N", "2i", 0.3463, 0.4125, 0.6608], ["N", "2i", 0.3568, 0.9314, 0.6971]], "relaxed_in": "r²SCAN", "starting_structure": "a calculated one from the Alexandria database"}, "values": {"bulk_modulus_GPa": 233, "shear_modulus_GPa": 145, "young_modulus_GPa": 360, "poisson_ratio": 0.24, "elastically_stable": true, "elastic_constants_GPa": {"C11": 560, "C12": 113, "C13": 138, "C22": 507, "C23": 108, "C33": 362, "C44": 139, "C55": 130, "C66": 125, "C14": 16.8, "C15": 0.6, "C16": -1.3, "C24": 31.2, "C25": 5.1, "C26": 37.8, "C34": -27.7, "C35": 2.7, "C36": 15.7, "C45": 3.1, "C46": 1.8, "C56": -0.1}, "density_g_per_cm3": 4.09, "hydrostatic_bulk_modulus_GPa": 228, "bulk_modulus_bounds_GPa": [228, 238], "shear_modulus_bounds_GPa": [140, 150], "universal_anisotropy_index": 0.4, "bulk_over_shear_modulus": 1.61, "young_moduli_along_x_y_z_GPa": [492, 447, 304], "linear_compressibilities_along_x_y_z_per_TPa": [1.02, 1.37, 1.99], "longitudinal_sound_speed_km_per_s": 10.2, "transverse_sound_speed_km_per_s": 5.96, "mean_sound_speed_km_per_s": 6.61, "debye_temperature_K": 919, "minimum_lattice_thermal_conductivity_W_per_m_K": 2.7}, "ground_state": {"method": "r²SCAN", "program": "dft", "energy_above_hull_meV_per_atom": 109, "magnetic_order": "none"}, "notes_on_the_results": {"notes": ["The remaining notes are on the crystal's structure and ground state.", "The crystal lies 109 meV per atom above another structure of this formula, one from our own calculations in space group C2/c.", "At its size, the gap in r²SCAN is typically 20 to 40% too narrow, by our tests, and can be under half the real one."]}, "run_times": {"this_property": ["r²SCAN relaxation in a fixed cell for the elastic constants, 13 runs (10 atoms, 576 k-points): from 13 s (1 step) to 55 s (6 steps) on 16 vCPUs (Intel Xeon), summing to 7.0 min."]}}